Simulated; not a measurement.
{"formula": "RbPbIn2Br5", "space_group": "Cmc2_1", "property": "Bader charges", "method": {"name": "r²SCAN+rVV10, with Bader's analysis of the density", "program": "our DFT code", "known_error": "In our tests on over 100 crystals, our DFT code's and VASP's mean charges of an element differed by 0.01 e in the median, and by about 0.3 e at most, in perchlorates, where our DFT code's match a calculation with all the electrons."}, "notes": ["Sites are numbered by element in the order of the structure's list, and are given only where an element's atoms differ by 0.05 e or more.", "A Bader charge is not an oxidation state: in a salt it's usually smaller, and in an alloy it also counts how the atoms share the space.", "Our own script averages the atoms' charges, and gives any maximum of the density on a bond between two like atoms of a non-metal or metalloid to those atoms.", "The values leave out spin–orbit coupling.", "The remaining notes are on the crystal's structure and ground state.", "Without spin–orbit coupling, the gap in r²SCAN+rVV10 of a halide of Tl or Pb is typically about 10% too narrow.", "With spin–orbit coupling a gap in r²SCAN+rVV10 is usually too narrow, so it needn't be nearer the real one than the gap without."], "values": {"mean_charges_e": {"Rb": 0.85, "Pb": 1.19, "In": 0.72, "Br": -0.7}, "charges_of_unlike_sites_e": {"Br1": -0.74, "Br2": -0.69, "Br3": -0.67, "Br4": -0.67, "Br5": -0.71}, "mean_basin_volumes_Å3": {"Rb": 28.7, "Pb": 25.4, "In": 33.0, "Br": 41.4}}, "structure": {"cell": {"a": 4.399, "b": 19.231, "c": 16.474}, "sites": [["Rb", "4a", 0, 0.0634, 0], ["Pb", "4a", 0, 0.245, 0.3811], ["In", "4a", 0, 0.354, 0.1648], ["In", "4a", 0, 0.4459, 0.7771], ["Br", "4a", 0, 0.031, 0.6661], ["Br", "4a", 0, 0.092, 0.4109], ["Br", "4a", 0, 0.2369, 0.0053], ["Br", "4a", 0, 0.2635, 0.7515], ["Br", "4a", 0, 0.4036, 0.3532]], "relaxed_in": "r²SCAN+rVV10", "starting_structure": "a calculated one from the Alexandria database"}, "ground_state": {"method": "r²SCAN+rVV10", "program": "our DFT code", "energy_above_hull_meV_per_atom": 97, "magnetic_order": "none"}, "notes_on_the_results": {"notes": ["The basins leave out 6% of the cell, where the density is under 0.001 electrons per bohr³."]}, "run_times": {"this_property": ["Our DFT code, r²SCAN+rVV10 single point with Bader charges (18 atoms, 80 k-points): 45 s on 16 vCPUs (Intel Xeon)."]}}